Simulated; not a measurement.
{"formula": "Ni2TaAl", "space_group": "Fm-3m", "property": "phonon-limited electrical resistivity", "method": {"name": "Harmonic phonons and their coupling to the electrons by linear response in r²SCAN, without spin–orbit coupling, and then the Boltzmann equation, whose result our own script scales to the converged plasma energy", "program": "dft", "known_error": "In our tests it gave 0.35 to 1.6 times the measured resistivities of 37 compounds, and typically 0.85 times."}, "notes": ["The mesh of phonons stands for a supercell 13 Å wide. The electrons' smearing of 0.4 eV, with which the phonons were calculated, can hide a weak charge-density wave. For the sums over the Fermi surface, the phonons and their coupling were interpolated onto a much denser mesh.", "Spin–orbit coupling is left out, which may matter with Ta.", "In our tests on 20 superconductors, λ in r²SCAN was typically 1.5 times the value inferred from experiment.", "The remaining notes are on the crystal's structure and ground state.", "A real form can lie above another if it is made at high pressure or temperature. DFT can also misrank two forms, as r²SCAN puts rutile above anatase, and hcp Co above bcc."], "caution": "Some of these results are doubtful; see the notes after them.", "structure": {"cell": {"a": 5.935}, "sites": [["Ni", "8c", 0.25, 0.25, 0.25], ["Ta", "4a", 0, 0, 0], ["Al", "4b", 0.5, 0.5, 0.5]], "relaxed_in": "r²SCAN", "starting_structure": "a calculated one from the Materials Project"}, "values": {"resistivity_300K_microohm_cm": 63, "resistivity_rise_300K_percent_per_K": 0.34, "resistivity_77K_microohm_cm": 13, "resistivity_of_8nm_wire_along_best_of_three_axes_300K_microohm_cm": 73, "current_weighted_mean_free_path_300K_nm": 2.2, "drude_lifetime_300K_fs": 4.4, "electronic_thermal_conductivity_by_wiedemann_franz_300K_W_per_m_K": 12, "plasma_energy_eV": 4.2, "root_mean_square_fermi_speed_1e6_m_per_s": 0.42, "states_of_both_spins_at_fermi_level_per_eV_per_atom": 0.5, "electron_phonon_coupling_lambda": 0.86, "transport_electron_phonon_coupling": 0.97, "phonon_energy_below_which_half_of_the_transport_coupling_lies_meV": 7.7, "phonon_energy_below_which_half_of_the_resistivity_at_77K_lies_meV": 7.2}, "ground_state": {"method": "r²SCAN", "program": "dft", "energy_above_hull_meV_per_atom": 13, "magnetic_order": "none"}, "notes_on_the_results": {"notes": ["In μΩ cm, the resistivity is 1207 times the transport coupling, λ_tr, over the square of the plasma energy in eV, times 0.98 for how fully 300 K excites the phonons, and times 0.96 for the rest: the current favours the states that scatter least, and the bands change within kT of the Fermi level. The rise with temperature and the value at 77 K are by Ziman's formula, which at 77 K lay 10 to 80% above the full Boltzmann equation in our tests.", "The mean free path is so short that a real crystal's resistivity would begin to saturate, below the value given. The wire is a square one along an edge of the cubic cell, whose walls scatter every electron diffusely. Wires in other directions may differ: in our two tests on cubic metals, they gave up to 7% more in NiAl, and about twice as much in ReO₃.", "The mean free path isn't scaled to the converged plasma energy, and its convergence with the mesh for the Fermi surface wasn't checked. With an eighth of the points on the mesh for the Fermi surface, the resistivity comes out within 1%, and the wire's differs by 1%. The full mesh's density of states is within 3% of the converged one. The phonons' own mesh wasn't refined. The phonons were calculated directly at none of the wavevectors that would double the primitive cell, so an instability there could be missed.", "The remaining notes are on the crystal's structure and ground state.", "The crystal lies 13 meV per atom above another structure of this formula, one from Alexandria in space group P6_3/mmc."]}, "run_times": {"this_property": ["r²SCAN single point (4 atoms, 6×6×6 k-mesh): 5 s on 4 vCPUs (AMD EPYC).", "r²SCAN relaxation, 2 runs (4 atoms, 4 steps): 5 s (9×9×9 k-mesh) and 9 s (16×16×16 k-mesh) on 4 vCPUs (Intel Xeon 6975P-C).", "r²SCAN DFPT electron–phonon coupling with its ground state, Boltzmann resistivity and Eliashberg equations (4 atoms, 9×9×9 k-mesh, 3×3×3 q-mesh, 24×24×24 fine k- and q-mesh): 13 min on 16 vCPUs (AMD EPYC).", "Together these used 3.4 vCPU-hours."]}}